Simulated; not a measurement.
{"formula": "Rb2Pb(SeO4)2", "space_group": "R-3m", "property": "effective masses", "method": {"name": "r²SCAN without spin–orbit coupling or phonons, as the bare bands' conductivity masses, averaged over each edge's carriers at 300 K", "program": "The DFT code and BoltzTraP2 26.3.1"}, "notes": ["A carrier's mass is the harmonic mean over directions.", "The distance to the next band is the least at one k-point, among the states within 0.1 eV of the edge.", "Spin–orbit coupling on its heavy atoms can change the masses markedly.", "Coordinates of k are in the reciprocal axes of the conventional cell.", "The remaining notes are on the crystal's structure and ground state.", "The gap in r²SCAN is typically 20 to 30% too narrow, by our tests.", "With spin–orbit coupling a gap in r²SCAN is usually too narrow, so it needn't be nearer the real one than the gap without."], "caution": "Some of these results are doubtful; see the notes after them.", "values": {"electron_mass_mₑ": 0.63, "electron_masses_by_direction_mₑ": {"in the ab plane": 0.45, "along c": 2.9}, "electron_density_of_states_mass_mₑ": 0.8, "effective_density_of_conduction_states_at_300_K_per_cm3": 1.8e+19, "conduction_bottom_at": "zone-boundary point k = (0, 0, 1.5)", "distance_to_the_next_conduction_band_eV": 0.69, "hole_mass_mₑ": 3.1, "hole_masses_by_direction_mₑ": {"in the ab plane": 2.1, "along c": 21}, "hole_density_of_states_mass_mₑ": 8.5, "effective_density_of_valence_states_at_300_K_per_cm3": 6.2e+20, "valence_top_at": "near k = (0.29, 0.36, 0.85)", "distance_to_the_next_valence_band_eV": 0.41}, "structure": {"cell": {"a": 5.783, "c": 21.987}, "sites": [["Rb", "6c", 0, 0, 0.1988], ["Pb", "3a", 0, 0, 0], ["Se", "6c", 0, 0, 0.3975], ["O", "6c", 0, 0, 0.3232], ["O", "18h", 0.1556, 0.8444, 0.5771]], "relaxed_in": "r²SCAN", "starting_structure": "a calculated one from the Materials Cloud three-dimensional crystals database, as copied in the data set Massive Atomic Diversity"}, "ground_state": {"method": "r²SCAN", "program": "dft", "energy_above_hull_meV_per_atom": 0, "magnetic_order": "none"}, "notes_on_the_results": {"on_the_method": {"known_error": "We have no test on bands as narrow as its holes', whose masses depend strongly on the functional, and whose real carriers often hop as small polarons."}}, "run_times": {"this_property": ["r²SCAN single point with band energies, 2 runs (13 atoms, 50 k-points): 5 s (bands at 1 k-point) and 12 s (bands at 32 k-points) on 4 vCPUs (AMD EPYC).", "r²SCAN single point with band energies, 4 runs (13 atoms, 50 k-points): from 7 s (bands at 320 k-points) to 10 s (bands at 233 k-points) on 16 vCPUs (AMD EPYC), summing to 36 s.", "BoltzTraP2, band interpolation and Boltzmann transport (13 atoms, 3 bands, 430 irreducible k-points): 4 s on 4 vCPUs (AMD EPYC).", "Together these used 11 vCPU-minutes."]}}